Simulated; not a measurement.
{"film": "amorphous Ga–Zn oxide (Ga:Zn = 1:5)", "defect": "one added H", "method": "Plane-wave PAW DFT in VASP 6.6.1, with the potentials In_d, Ga_d_GW, Zn, O and H, at 450 eV, in a periodic amorphous cell of about 72 metal atoms, made self-consistent at the one k-point (¼, ¼, ¼). Each run begins with a rough one in PBEsol, which in a charged cell gives a BRMIX warning, as it starts from neutral atoms. Every run is a single point at a structure that r²SCAN relaxed in our DFT code, in a cell that a learned potential had quenched. A defect's structure is a minimum from a search about one site. It needn't be the lowest there, nor its charge the stable one. The cell has one defect for about 100 O, and a uniform background cancels any charge. Its O are matched to the perfect film's by the least movement, which also names any vacant site, and a distance from the defect is from the nearest of that site and its H. The O K edge is the absorption of X-rays by one O's 1s electron, in the dipole approximation, as the mean of three polarisations. The cell is made self-consistent, without spin, with a whole 1s electron or half of one taken from that O and from the cell, in the meta-GGA r²SCAN or LAK. With that density held, the empty levels are found at four special k-points. A line's energy is its level, plus the cost in total energy of the whole hole in the same functional, plus one constant for each method, which puts crystalline ZnO's highest peak at 537.6 eV, the median of seven published spectra, which span 1.1 eV. Lines are Gaussians, 1 eV wide at half height, and there are no vibrations or excitations of a second electron. Everything is for 528 to 548 eV. The edge is where the cross-section first reaches 0.25 Mb, the mean energy is weighted by it, and a peak is a maximum that stands out by 3% of the highest. An initial-state shift is the depth of r²SCAN's 1s level with no hole, less the mean in the perfect cell. For that, the levels of the half of the atoms that lie furthest from the defect are aligned with the perfect cell's. The O is the hydroxyl's, or at a vacancy the one within 4 Å whose level the vacancy changes most, up or down. It's compared with the O at the same site of the perfect film. A film's spectrum would be the mean over all its O. The initial-state shifts aren't corrected for the charged defect's periodic images or background. In, Ga and Zn count as bonded to O within 2.65, 2.35 and 2.5 Å, and to H within 2.45, 2.2 and 2.25, and H to O within 1.3.", "film's_making": "The film is modelled by 7 cubic, periodic and stoichiometric cells of 150 atoms, with no surface and no hydrogen of their own. A learned potential cooled each from a melt, at 30 K/ps from 1,900 to 700 K, at no pressure. Most compositions were cooled more slowly, but those like this one then tend to crystallise. 1 more of this film's cells was dropped for beginning to crystallise. r²SCAN relaxed the cells to zero pressure, though a cube keeps a shear stress of about 1 GPa, and aged them: it put a vacancy (neutral, and +2) or a proton at each O, or a hydride beside each metal atom, relaxed, undid that and relaxed again, and kept any form that was over 0.04 eV lower with no O–O or metal–metal bond. A wider search can still find lower ones. A sputtered or ALD film isn't made so, and its structure may differ.", "known_errors": "At three sites in r²SCAN with a whole hole, a 3×3×3 mesh in place of the four k-points changed the cross-section by 1% on average, and moved the edge and peaks by at most 0.1 eV, though a faint peak can come or go. No larger cell was tried, and no second code has repeated a spectrum.", "lab_check": "Six measured peaks of crystalline β-Ga₂O₃, In₂O₃ and Mg(OH)₂ were compared with our nearest ones. On the scale that we had fixed beforehand, from the highest peaks of ZnO and MgO, r²SCAN's with a whole hole were 1.0 eV off on average, or 30% of the peaks' spacing, which misses our bar of 15%. That matched different peaks of MgO, so after seeing the spectra we set the scale here on ZnO alone. On it the miss is 0.5 eV (15%) with a whole hole in either functional, which is no fresh test. Half a hole does as well on the oxides, but gives no separate first peak in the hydroxide. The heights weren't checked, and we found no measured spectrum of a film like these or of a defect.", "series": "O K edges: added H atoms in amorphous Ga–Zn oxide (Ga:Zn = 1:5)", "cell": {"name": "cell 2, site 72", "atoms_with_no_defect": "Ga12 Zn60 O78", "side_Å": 12.43, "film's_density_g/cm³": 5.27}, "charge": "+1", "hydrogen_is": "a hydroxyl", "atoms_within_4_Å_of_the_defect_or_described_below,_by_their_numbers_in_this_cell,_xyz_in_Å": "H 150: 0.00 0.00 0.00; O 123: -0.54 -0.83 0.13; O 94: 0.88 1.47 0.40; Zn 59: 0.28 -1.48 1.74; Zn 63: -0.29 -1.72 -1.72; Zn 23: -2.42 0.02 0.48; Zn 66: -0.17 1.73 2.10; O 100: -0.17 -0.17 -2.76; O 115: 2.26 -0.97 1.42; O 72: -1.93 0.95 2.06; Zn 17: 2.50 0.94 1.39; Ga 11: 0.97 2.70 -0.93; Zn 28: -1.67 0.98 -2.50; Zn 20: 2.81 -1.57 -0.37; O 109: 1.43 -2.57 -1.38; O 122: -3.00 0.95 -1.10; O 88: -0.62 2.73 -1.94; O 139: -0.55 -1.00 3.60; O 74: 1.43 1.31 3.29; O 146: -3.59 -1.50 0.31", "O": "atom 123", "is": "a hydroxyl's O", "neighbours_(and_how_many_O_each_metal_has)": "Zn at 1.92 Å (4 O), Zn at 2.07 Å (4 O), Zn at 2.09 Å (4 O); H at 0.997 Å", "from_the_defect_Å": 1.0, "in_the_perfect_film": "Zn at 1.88 Å (4 O), Zn at 1.95 Å (4 O), Zn at 1.97 Å (4 O), Zn at 2.34 Å (5 O)", "moved_from_there_Å": 0.93, "initial-state_shift_in_r²SCAN_eV": 1.03, "of_which_the_change_from_the_perfect_film_eV": 1.33, "absorption_in_the_perfect_film": {"cross-section_in_Mb_at_every_0.5_eV_from_528_eV": {"r²SCAN, whole hole": "0.00 0.00 0.00 0.00 0.00 0.02 0.07 0.16 0.27 0.41 0.64 0.89 1.04 1.10 1.06 0.95 0.88 0.91 0.91 0.76 0.58 0.52 0.48 0.43 0.41 0.42 0.40 0.39 0.38 0.37 0.39 0.40 0.41 0.43 0.39 0.34 0.33 0.35 0.37 0.39 0.40", "r²SCAN, half a hole": "0.00 0.00 0.00 0.00 0.02 0.05 0.11 0.19 0.27 0.40 0.56 0.76 0.94 1.09 1.14 1.08 1.05 1.16 1.16 0.94 0.80 0.75 0.66 0.57 0.55 0.53 0.50 0.48 0.46 0.47 0.49 0.50 0.52 0.48 0.41 0.37 0.38 0.41 0.43 0.43 0.43", "LAK, whole hole": "0.00 0.00 0.00 0.00 0.01 0.04 0.10 0.18 0.29 0.44 0.69 0.92 1.03 1.06 1.02 0.91 0.86 0.87 0.83 0.69 0.55 0.51 0.47 0.42 0.39 0.40 0.39 0.37 0.36 0.35 0.37 0.39 0.40 0.42 0.39 0.34 0.33 0.35 0.37 0.39 0.39"}, "peaks_in_eV_(and_Mb)": {"r²SCAN, whole hole": "534.6 (1.10), 536.7 (0.93), 544.5 (0.43)", "r²SCAN, half a hole": "534.9 (1.14), 536.7 (1.20), 544.0 (0.52)", "LAK, whole hole": "534.5 (1.06), 544.5 (0.42)"}, "edge_eV": {"r²SCAN, whole hole": 531.91, "r²SCAN, half a hole": 531.88, "LAK, whole hole": 531.81}, "mean_energy_eV": {"r²SCAN, whole hole": 538.42, "r²SCAN, half a hole": 538.64, "LAK, whole hole": 538.35}}, "absorption_with_the_defect": {"cross-section_in_Mb_at_every_0.5_eV_from_528_eV": {"r²SCAN, whole hole": "0.00 0.00 0.00 0.00 0.00 0.00 0.00 0.00 0.01 0.03 0.09 0.18 0.28 0.44 0.70 0.91 0.98 1.02 1.05 1.10 1.32 1.49 1.27 1.05 0.94 0.83 0.71 0.56 0.44 0.39 0.41 0.44 0.44 0.44 0.43 0.43 0.43 0.41 0.38 0.35 0.33", "r²SCAN, half a hole": "0.00 0.00 0.00 0.00 0.00 0.00 0.00 0.00 0.02 0.05 0.11 0.18 0.26 0.39 0.55 0.69 0.80 0.84 0.83 0.82 0.94 1.14 1.24 1.23 1.30 1.36 1.28 1.03 0.76 0.64 0.62 0.61 0.59 0.56 0.55 0.56 0.54 0.50 0.47 0.43 0.41", "LAK, whole hole": "0.00 0.00 0.00 0.00 0.00 0.00 0.00 0.00 0.01 0.04 0.10 0.18 0.28 0.43 0.70 0.91 0.97 1.02 1.06 1.11 1.32 1.43 1.19 1.00 0.90 0.79 0.68 0.56 0.44 0.38 0.40 0.43 0.44 0.43 0.43 0.44 0.44 0.41 0.37 0.35 0.33"}, "peaks_in_eV_(and_Mb)": {"r²SCAN, whole hole": "538.4 (1.49), 544.5 (0.44)", "r²SCAN, half a hole": "540.5 (1.36)", "LAK, whole hole": "538.4 (1.44), 545.9 (0.44)"}, "edge_eV": {"r²SCAN, whole hole": 533.85, "r²SCAN, half a hole": 533.97, "LAK, whole hole": 533.86}, "mean_energy_eV": {"r²SCAN, whole hole": 539.65, "r²SCAN, half a hole": 540.36, "LAK, whole hole": 539.64}}, "change_from_the_perfect_film_eV": {"edge": {"r²SCAN, whole hole": 1.93, "r²SCAN, half a hole": 2.09, "LAK, whole hole": 2.04}, "mean energy": {"r²SCAN, whole hole": 1.22, "r²SCAN, half a hole": 1.72, "LAK, whole hole": 1.29}}, "run_times": ["r²SCAN ground state, with core levels and field gradients, in VASP, 2 runs (150 to 151 atoms): 541 to 870 s each on 16 vCPUs (AMD EPYC).", "r²SCAN single point with a core hole, and its absorption at that density, in VASP, 2 runs (150 to 151 atoms): 1,119 to 1,804 s each on 16 vCPUs (AMD EPYC, Intel Xeon).", "r²SCAN single point with half a core hole, and its absorption at that density, in VASP, 2 runs (150 to 151 atoms): 1,737 to 3,264 s each on 16 vCPUs (AMD EPYC).", "LAK single point with a core hole, and its absorption at that density, in VASP, 2 runs (150 to 151 atoms): 1,362 to 2,154 s each on 16 vCPUs (Intel Xeon).", "LAK ground state, with core levels and field gradients, in VASP, 2 runs (150 to 151 atoms): 456 to 578 s each on 16 vCPUs (AMD EPYC)."]}